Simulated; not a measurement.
{"formula": "NH4Cl", "space_group": "P-43m", "property": "the elastic constants, and the bulk, shear and Young's moduli, in a hybrid", "method": {"name": "small strains in a hybrid, starting from the crystal as relaxed in HSEsol", "program": "dft", "run_in": "HSEsol", "as_run": ["The DFT code strained the relaxed crystal in HSEsol. Its stresses are corrected for a coarse k-mesh by runs of r²SCAN."], "in_general": "The crystal is strained slightly along each independent direction, in the hybrid that relaxed it and its own magnetic order. Each cell's atoms are relaxed on a coarse k-mesh, and r²SCAN's change of stress on a fine one corrects for that, except in a magnetic or correlated insulator, or where a strain nearly closes r²SCAN's gap. The moduli are Hill's means at 0 K. The DFT code relaxes the crystal and each strained cell's atoms, and gives the stresses. Our own scripts combine them and fit the constants.", "caveats": ["At room temperature it is cubic, with its NH₄ ions in two orientations at random. This is the cubic form that it takes when cold, in which they all have the same."]}, "notes": ["The DFT code strained the relaxed crystal in HSEsol. Its stresses are corrected for a coarse k-mesh by runs of r²SCAN."], "structure": {"cell": {"a": 3.791}, "sites": [["N", "1a", 0, 0, 0], ["H", "4e", 0.1575, 0.1575, 0.1575], ["Cl", "1b", 0.5, 0.5, 0.5]], "relaxed_in": "HSEsol", "starting_structure": "a calculated one from the Materials Project"}, "values": {"bulk_modulus_in_GPa": 28, "shear_modulus_in_GPa": 15, "Young's_modulus_in_GPa": 38}, "notes_on_the_results": {"notes": ["Elastic constants in GPa (atoms relaxed under strains of about 1%): C₁₁ = 48.9, C₁₂ = 16.8, C₄₄ = 14.0.", "A polycrystal, by Hill's mean: bulk modulus 27.5 GPa, shear modulus 14.8 GPa, Young's modulus 37.6 GPa, Poisson's ratio 0.27.", "Held at the hybrid's lattice and not its own, and with its atoms relaxed, r²SCAN gives a bulk modulus of 30.9 GPa and a shear modulus of 16.0 GPa."]}, "run_times": {"this_calculation": ["r²SCAN relaxation in a fixed cell for the elastic constants, 3 runs (6 atoms, 500 k-points): from 6 s (3 steps) to 9 s (5 steps) on 4 vCPUs (AMD EPYC), summing to 24 s.", "HSEsol relaxation in a fixed cell for the elastic constants, 2 runs (6 atoms, 54 k-points, 2 steps): 6 to 9 s each on 16 vCPUs (AMD EPYC).", "r²SCAN single point for the elastic constants, 4 runs (6 atoms): from 3 s (54 k-points) to 5 s (500 k-points) on 4 vCPUs (Intel Xeon), summing to 15 s.", "Together these used 6.6 vCPU-minutes."]}}